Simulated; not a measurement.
{"formula": "TmPd2Si", "space_group": "Pnma", "property": "Bader charges", "method": {"name": "r²SCAN, with Bader's analysis of the density", "program": "our DFT code", "known_error": "In our tests on ten compounds of lanthanides with 4f in the core, our DFT code's charge on the lanthanide was 0.03 to 0.08 e higher than VASP's, and no other element's differed by more."}, "notes": ["A Bader charge is not an oxidation state: in a salt it's usually smaller, and in an alloy it also counts how the atoms share the space.", "Our own script averages the atoms' charges, and gives any maximum of the density on a bond between two like atoms of a non-metal or metalloid to those atoms.", "Electrons between the atoms, as in an electride, count as an atom's unless the density has a maximum there.", "The remaining notes are on the crystal's structure and ground state.", "Tm is calculated as trivalent, with its 4f electrons held in the core, so their moment and levels are left out. Its PAW file is pslibrary's, regenerated with an added f projector that was set by agreement with VASP."], "values": {"mean_charges_e": {"Tm": 1.7, "Pd": -0.89, "Si": 0.08}, "mean_basin_volumes_Å3": {"Tm": 14.7, "Pd": 19.6, "Si": 14.2}}, "structure": {"cell": {"a": 7.203, "b": 6.929, "c": 5.457}, "sites": [["Tm", "4c", 0.0272, 0.25, 0.1425], ["Pd", "8d", 0.1791, 0.0514, 0.5929], ["Si", "4c", 0.3781, 0.25, 0.8588]], "relaxed_in": "r²SCAN", "starting_structure": "a calculated one from the Materials Project"}, "ground_state": {"method": "r²SCAN", "program": "our DFT code", "energy_above_hull_meV_per_atom": 0, "magnetic_order_without_4f_moments": "none"}, "run_times": {"this_property": ["Our DFT code, r²SCAN single point with Bader charges (16 atoms, 350 k-points): 25 s on 16 vCPUs (AMD EPYC)."]}}